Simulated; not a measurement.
{"formula": "Sc4IrAl12", "space_group": "Im-3m", "property": "Bader charges", "method": {"name": "r²SCAN, with Bader's analysis of the density", "program": "our DFT code", "known_error": "In our tests on over 100 crystals, our DFT code's and VASP's mean charges of an element differed by 0.01 e in the median, and by about 0.3 e at most, in perchlorates, where our DFT code's match a calculation with all the electrons."}, "notes": ["Sites are numbered by element in the order of the structure's list, and are given only where an element's atoms differ by 0.05 e or more.", "A Bader charge is not an oxidation state: in a salt it's usually smaller, and in an alloy it also counts how the atoms share the space.", "Our own script averages the atoms' charges, and gives any maximum of the density on a bond between two like atoms of a non-metal or metalloid to those atoms.", "Electrons between the atoms, as in an electride, count as an atom's unless the density has a maximum there.", "The values leave out spin–orbit coupling."], "values": {"mean_charges_e": {"Sc": 1.37, "Ir": -4.5, "Al": -0.08}, "charges_of_unlike_sites_e": {"Al1": -0.36, "Al2": 0.2}, "mean_basin_volumes_Å3": {"Sc": 12.0, "Ir": 37.9, "Al": 17.3}}, "structure": {"cell": {"a": 8.369}, "sites": [["Sc", "8c", 0.25, 0.25, 0.25], ["Ir", "2a", 0, 0, 0], ["Al", "12d", 0.25, 0, 0.5], ["Al", "12e", 0.2883, 0, 0]], "relaxed_in": "r²SCAN", "starting_structure": "a calculated one from the Alexandria database"}, "ground_state": {"method": "r²SCAN", "program": "our DFT code", "energy_above_hull_meV_per_atom": 58, "magnetic_order": "none"}, "run_times": {"this_property": ["Our DFT code, r²SCAN single point with Bader charges (17 atoms, 7×7×7 k-mesh): 30 s on 4 vCPUs (AMD EPYC)."]}}